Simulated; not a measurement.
{"series": "WF2* + H* → WF* + HF*, on the clean faces of conductors", "what_changes": "the face", "about": "These values are gathered from the members' own records, and the series may have further members that aren't given here. A pair of members is compared in the methods that have both. The methods disagree on it if two put it in opposite orders, each by more than any stated margin, and it's otherwise too close to tell if one is within that margin. Signs are counted likewise. A percentage is null where the mean size is within the margin. Agreement between methods doesn't show that they're right.", "quantities": [{"quantity": "the reaction's energy, in eV", "methods_and_checks": ["Plane-wave PAW DFT. rev-vdW-DF2 made the structures and vibrations, from starts that learned potentials proposed, and r²SCAN+rVV10, optB88-vdW and RPBE are single points on those structures. optB88-vdW is close kin to rev-vdW-DF2, so their agreement shows little, and RPBE has no dispersion, so it binds large fragments too weakly. A star marks what is adsorbed. Each fragment is alone in its cell on a clean face, where a film that grows is crowded and rough. Energies are electronic, with no zero-point energy unless they say so. Against 9 binding energies of H, O and small molecules on Ru, Rh and Ir, derived from measurements, the mean absolute error was 0.33 eV (29% of the mean size) in rev-vdW-DF2, 0.49 (43%) in r²SCAN+rVV10, 0.33 (29%) in optB88-vdW and 0.29 (25%) in RPBE. In rev-vdW-DF2, all of them were too strong. RPBE's error is mostly that of NH₃ and two alkanes, which it binds too weakly or not at all. In rev-vdW-DF2, 7 differences between them of over 0.2 eV (0.61 on average) were 25% off, and 100% had the right sign. So rev-vdW-DF2 missed our pass mark (0.2 eV and 25%, with differences under 50% off and 85% right in sign). Trends between faces are barely tested. No measured case had a halogen, a precursor or a large ligand, or was on Mo or a compound. In all 26 whole reactions that were checked against tabulated enthalpies (of metal halides, carbonyls and RuO₄), all four methods put the way from the gaseous precursor to the film too far uphill, by a mean 1.6 to 1.9 eV a molecule (47% to 57% of the mean size). Their spread doesn't show this error, and how it's shared among the steps is unknown."], "members": [{"member": "W(110)", "rev-vdW-DF2": 1.84, "r²SCAN+rVV10": 2.04, "optB88-vdW": 1.88, "RPBE": 1.52}, {"member": "tetragonal WSi₂(112)", "rev-vdW-DF2": 0.78, "r²SCAN+rVV10": 0.87, "optB88-vdW": 0.85, "RPBE": 0.64}], "agreement": {"margin": 0.05, "all methods but RPBE": {"on_each_member's_sign": {"agree": 2, "disagree": 0}, "on_each_pair's_order": {"agree": 1, "disagree": 0}}, "all methods": {"on_each_member's_sign": {"agree": 2, "disagree": 0}, "on_each_pair's_order": {"agree": 1, "disagree": 0}}, "r²SCAN+rVV10 against rev-vdW-DF2": {"on_each_member's_sign": {"agree": 2, "disagree": 0}, "on_each_pair's_order": {"agree": 1, "disagree": 0}, "mean_difference": 0.145, "mean_absolute_difference_as_percent_of_the_mean_size": 11.1, "mean_absolute_difference_in_changes_between_members_as_percent_of_their_mean_size": 10.4}, "optB88-vdW against rev-vdW-DF2": {"on_each_member's_sign": {"agree": 2, "disagree": 0}, "on_each_pair's_order": {"agree": 1, "disagree": 0}, "mean_difference": 0.055, "mean_absolute_difference_as_percent_of_the_mean_size": 4.2, "mean_absolute_difference_in_changes_between_members_as_percent_of_their_mean_size": 2.8}, "RPBE against rev-vdW-DF2": {"on_each_member's_sign": {"agree": 2, "disagree": 0}, "on_each_pair's_order": {"agree": 1, "disagree": 0}, "mean_difference": -0.23, "mean_absolute_difference_as_percent_of_the_mean_size": 17.6, "mean_absolute_difference_in_changes_between_members_as_percent_of_their_mean_size": 17.0}}}, {"quantity": "the barrier, as the rise from the reactants to the highest of them, the top and the products, in eV", "methods_and_checks": ["Plane-wave PAW DFT. rev-vdW-DF2 made the structures and vibrations, from starts that learned potentials proposed, and r²SCAN+rVV10, optB88-vdW and RPBE are single points on those structures. optB88-vdW is close kin to rev-vdW-DF2, so their agreement shows little, and RPBE has no dispersion, so it binds large fragments too weakly. A star marks what is adsorbed. Each fragment is alone in its cell on a clean face, where a film that grows is crowded and rough. Energies are electronic, with no zero-point energy unless they say so. Against 15 barriers of small molecules on Ru, Rh, Ir and NiAl, derived from measurements (three are those of functionals that match molecular beams, one of them RPBE), the mean absolute error was 0.41 eV (46% of the mean size) in rev-vdW-DF2, 0.50 (55%) in r²SCAN+rVV10, 0.35 (39%) in optB88-vdW and 0.16 (18%) in RPBE. On average rev-vdW-DF2 put the 7 from the gas 0.56 eV (77%) too low, the 5 splittings on the surface 0.29 eV (31%) too low and the 3 recombinations 0.28 eV (22%) too high. In rev-vdW-DF2, 29 differences between them of over 0.2 eV (0.87 on average) were 58% off, and 86% had the right sign. So rev-vdW-DF2 missed our pass mark (0.2 eV and 25%, with differences under 50% off and 85% right in sign). RPBE met it. Trends between faces are barely tested. No measured case had a halogen, a precursor or a large ligand, or was on Mo or a silicide. In all 26 whole reactions that were checked against tabulated enthalpies (of metal halides, carbonyls and RuO₄), all four methods put the way from the gaseous precursor to the film too far uphill, by a mean 1.6 to 1.9 eV a molecule (47% to 57% of the mean size). Their spread doesn't show this error, and how it's shared among the steps is unknown."], "members": [{"member": "W(110)", "note": "On the lowest proposed path DFT couldn't converge this step's saddle, so the barrier is only an estimate, which may be too high or too low. ", "rev-vdW-DF2": 1.93, "r²SCAN+rVV10": 2.12, "optB88-vdW": 1.98, "RPBE": 1.69}, {"member": "tetragonal WSi₂(112)", "rev-vdW-DF2": 1.23, "r²SCAN+rVV10": 1.34, "optB88-vdW": 1.29, "RPBE": 1.28}], "agreement": {"margin": 0.05, "all methods but RPBE": {"on_each_member's_sign": {"agree": 2, "disagree": 0}, "on_each_pair's_order": {"agree": 1, "disagree": 0}}, "all methods": {"on_each_member's_sign": {"agree": 2, "disagree": 0}, "on_each_pair's_order": {"agree": 1, "disagree": 0}}, "r²SCAN+rVV10 against rev-vdW-DF2": {"on_each_member's_sign": {"agree": 2, "disagree": 0}, "on_each_pair's_order": {"agree": 1, "disagree": 0}, "mean_difference": 0.15, "mean_absolute_difference_as_percent_of_the_mean_size": 9.5, "mean_absolute_difference_in_changes_between_members_as_percent_of_their_mean_size": 11.4}, "optB88-vdW against rev-vdW-DF2": {"on_each_member's_sign": {"agree": 2, "disagree": 0}, "on_each_pair's_order": {"agree": 1, "disagree": 0}, "mean_difference": 0.055, "mean_absolute_difference_as_percent_of_the_mean_size": 3.5, "mean_absolute_difference_in_changes_between_members_as_percent_of_their_mean_size": 1.4}, "RPBE against rev-vdW-DF2": {"on_each_member's_sign": {"agree": 2, "disagree": 0}, "on_each_pair's_order": {"agree": 1, "disagree": 0}, "mean_difference": -0.095, "mean_absolute_difference_as_percent_of_the_mean_size": 9.2, "mean_absolute_difference_in_changes_between_members_as_percent_of_their_mean_size": 41.4}}}]}